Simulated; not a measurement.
{"formula": "ZrCoNi", "space_group": "Imma", "property": "magnetocrystalline anisotropy and orbital moments", "method": {"name": "r²SCAN with spin–orbit coupling, in the projected form, by second variation, summed by tetrahedra, without the spins' canting", "program": "dft", "known_error": "On 20 ferromagnetic metals in our tests, given their measured structures and orders, it had the measured easy direction for 16 and the anisotropy constant within a factor of two for 10, but another order can reverse its sign. r²SCAN has no unique form for spins that can tilt. On 60 random magnets with small cells, in the DFT code but with smearing, older PAW data and coarser k-meshes, the spin–orbit part in its multicollinear form, which we trust less, differed from the projected form's by a median of 21%, and had the other sign for 6."}, "notes": ["The anisotropy is for 0 K, and includes the dipolar energy. We haven't tested the orbital moments against measurements.", "The remaining notes are on the crystal's structure and ground state.", "r²SCAN puts the magnetic metals Cr, Fe and Co too low in energy beside many of their compounds, so one that has been made can seem unstable, most of all where that element is among its competing phases.", "r²SCAN can give a metal moments that are too large, or that the real one lacks, and can choose the wrong order."], "caution": "Some of these results are doubtful; see the notes after them.", "values": {"anisotropy_constant_MJ_per_m3": 0.1, "anisotropy_energy_meV_per_magnetic_atom": 0.027, "easy_axis": "b", "hard_axis": "[1 0 0.78]", "direction_is_clear_of_the_k_point_error": true, "orbital_moments_μB": {"spins along b": {"Zr": -0.005, "Co": 0.065, "Ni": 0.001}, "spins along [1 0 −0.63]": {"Zr": -0.001, "Co": 0.069, "Ni": 0.005}}}, "structure": {"cell": {"a": 4.911, "b": 4.805, "c": 7.03}, "sites": [["Zr", "4e", 0, 0.25, 0.6282], ["Co", "4a", 0, 0, 0], ["Ni", "4c", 0.25, 0.25, 0.25]], "relaxed_in": "r²SCAN", "starting_structure": "a calculated one from the Materials Project"}, "ground_state": {"method": "r²SCAN", "program": "dft", "energy_above_hull_meV_per_atom": 61, "magnetic_order": "antiferromagnetic"}, "notes_on_the_results": {"notes": ["In the calculated order, spins are parallel out to 2.40 Å, and opposed in half of the Co–Co pairs at 4.29 Å and in none at 4.80 Å. The real crystal's pattern can be another.", "Spin–orbit coupling is added to the collinear state by second variation. In r²SCAN the spin moments within atomic spheres are Zr ±0.07; Co ±1.42; Ni ±0.08 and 0.00 μB.", "The easiest direction is b. Spins along [1 0 −0.63] cost 0.0270 meV per magnetic atom more, and along [1 0 0.78], the hardest, 0.1235. The barrier between the first two is K = 0.105 MJ/m³, to within about 0.021 from the k-points and how they are summed. The order has less symmetry than the crystal, and this is for the domain whose spins are reversed by the shortest step along [111] and kept by that along [1 1 −1].", "In meV per magnetic atom, the energy along [1 0 −0.63] less that along b is made of +0.0198 from spin–orbit coupling in second variation with smearing, −0.0111 from removing the smearing and +0.0184 from the dipolar fields between the atoms (without a sample's shape). Half the change in each element's spin–orbit energy is Zr +0.0608, Co −0.0730, Ni +0.0295. That splits what two elements cause together equally between them, and would add up to the first part if second order were exact. The shares leave out what removing the smearing adds, so they are at best a rough guide to which element causes the anisotropy.", "Orbital moments are means over a site's atoms, projected on orthogonalised (Löwdin) atomic orbitals, in second variation, and positive where parallel to the atom's spin.", "The elements' parts nearly cancel, so second variation may be far off a self-consistent result.", "The dipolar part is summed over the spin density of the run without spin–orbit coupling. It leaves out each atom's field on itself, taking an atom to be all the points that lie nearest to it. With touching spheres as the atoms, it would be +0.0181 meV per magnetic atom, in place of +0.0184.", "In its projected form, r²SCAN sees the spin density only along the direction that is being tested, so a tilt of the spins away from that direction has no exchange field. Symmetry lets the spins cant when they lie along some of these directions. The projected form leaves out the energy of that canting, which can exceed the whole anisotropy, and reverse its sign.", "The finest k-mesh has 2,048 points. The directions' energies are summed on it by tetrahedra, which have no smearing but converge more slowly with the k-mesh. The density, the spin and orbital moments and the elements' shares have a Gaussian smearing of 0.1 eV. The PAW data and the cutoff, of 561 eV, are the defaults of the DFT code.", "The remaining notes are on the crystal's structure and ground state.", "In its magnetic order, a distortion strains the crystal by up to 0.2% and shifts atoms by up to 0.02 Å, which is averaged out in the structure that is given."]}, "run_times": {"this_property": ["r²SCAN single point (12 atoms, 256 k-points, spin-polarised): 64 s on 8 vCPUs (Intel Xeon).", "NumPy and SciPy, dipolar sum over the spin density: 7 s on 8 vCPUs (Intel Xeon).", "r²SCAN single point with force-theorem magnetic anisotropy, continued from the converged state (12 atoms, 256 k-points, 2,048-point k-mesh for the non-self-consistent bands, spin-polarised): 12 min on 8 vCPUs (Intel Xeon).", "Together these used 1.8 vCPU-hours."]}}